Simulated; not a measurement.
{"subject": "Diffusion of one Co adatom on Cu(100) with Ti in a quarter of its top layer", "series": ["Adatoms on Cu(100) with Ti in a quarter of its top layer, in which the adatom changes", "Co adatoms on Cu(100), with a solute in a quarter of its top layer, in which the solute changes"], "substrate": "The cell has Cu₇₆Ti₄ and one adatom, in 10.08 × 10.08 Å at 90°, and is 22.6 Å high. It was cut from the fcc crystal (a = 3.564 Å in PBEsol), with close-packed rows along x, and its lowest 32 atoms are held. The added element's arrangement is a chosen model, p(2×2), and wasn't compared with others, such as mixed, clustered or misfitted ones. In PBEsol the slab's moments of over 0.3 μB are all parallel. The clean slab was relaxed in each semilocal method, also from one random shake, which found nothing lower by over 0.02 eV. No other reconstruction was tried, whatever the real face does.", "method": {"PBEsol": "Plane-wave PAW in the DFT code, with a cutoff of 420 eV (the middle of a smooth one), 3 × 3 k-points centred on Γ, Gaussian smearing of 0.15 eV extrapolated to zero, and a dipole correction. Spin is collinear, with a free moment. Each site and saddle is converged to 0.03 eV/Å on DFT's own forces, and each saddle's DFT curvature along its path is negative or nearly zero, unless a doubt says otherwise. Forces had an SCF tolerance of 1e-6 eV an atom, which is looser than the default. Each energy had the default, and the program's search for lower electronic states. In a magnetic slab that search keeps the order of the slab's moments.", "r²SCAN+rVV10": "Converged in the same way at its own lattice constant (-0.1%), with a cutoff of 510 eV. Its points began at PBEsol's, and it had no search of its own for other sites or paths.", "RPBE": "Converged in the same way at its own lattice constant (+3.1%), with a cutoff of 420 eV. PBEsol's points didn't give its barriers, so it had a search of its own, from those paths.", "search": "The learned potential PET-OMat-S v1.0.0 and then PET-MAD-S v1.6.0, corrected to this case's 53 PBEsol points, proposed the structures. From 9 unlike places it found 1 site and traced 2 paths between sites, and 5 exchanges with one surface atom, of which DFT followed the lowest if it came within about 0.6 eV of the hops. Every energy here is DFT's, but which sites a saddle joins, and the stability of each point in other directions, rest on that corrected potential.", "left_out": "The energies have no zero-point or thermal part, and no spin–orbit coupling. The cell is neutral, and the surface has no defects but those named."}, "known_errors": ["No measurement on a strained, capped, alloyed or partly covered metal was compared. Against 87 measured barriers on flat faces, mostly of metals, r²SCAN+rVV10's median error is 26% (0.08 eV), more often too high than too low, which misses our mark of 20%. Between cases that share an adatom or a substrate and differ by over 0.1 eV, it has the right order in 169 of 186 pairs, with a mean error of 47% of the mean difference. The measurements have errors too, and those of different laboratories sometimes differ severalfold. On the 67 that all three have, the median errors are 25% in r²SCAN+rVV10, 26% in PBEsol and 19% in RPBE.", "Against 26 measured adsorption energies of metal atoms, nearly all on metals, r²SCAN+rVV10's median error is 26% (0.53 eV; always guessing the measured median gives 15%), and it binds too strongly in 21. That misses our mark of 10%.", "A harder search from other starts, begun on another potential, was made for 24 random cases of this sort. It changed none of 31 barriers by over 0.03 eV, and 2 more had a value in only one of the searches. Rearranged structures are only met by chance, and it met one over 0.1 eV below the usual search's lowest in 1 of those cases. In one its lowest site was 1.6 eV (20%) higher.", "In 15 random cases on flat metals, two more layers with a finer k-mesh and more vacuum changed barriers by a mean of 0.01 eV (2% of their mean size) and at most 0.03 eV, and adsorption energies by a mean of 0.04 eV (1% or less of their mean size) and at most 0.14 eV. In 1 case the larger cell gave no barrier. In one more the two cells' lowest sites were unlike structures, 2.8 eV apart.", "In 11 random cases on flat metals, a wider cell changed barriers by a mean of 0.01 eV (3% of their mean size) and at most 0.07 eV, and adsorption energies by a mean of 0.04 eV (1% of their mean size) and at most 0.11 eV. In one more the two cells' lowest sites were unlike structures, 1.1 eV apart."], "meanings": "An adsorption energy is from the clean slab and the free atom, and is negative where the atom binds. A barrier for hopping is the highest saddle on the lowest route that was found from the adatom's lowest site to a copy of it, less that site's energy. A structure counts as rearranged, and not as a site, if an atom of the slab has left its place, or if the adatom lies over 2 Å below where it would touch the slab from above (by covalent radii). In an exchange the adatom takes a surface atom's place, and that atom becomes the adatom. Its barrier also counts from the lowest site.", "doubts": ["Some of these results are doubtful; see the notes after them."], "energies_eV": {"barrier for hopping, in the easiest direction": {"PBEsol": 1.231, "RPBE": 0.935}, "barrier for exchange with a surface atom": {"PBEsol": 0.505, "RPBE": 0.397}, "adsorption energy": {"PBEsol": -4.995, "r²SCAN+rVV10": -3.807, "RPBE": -3.581}}, "not_found": ["The barrier for hopping in the easiest direction isn't given in r²SCAN+rVV10, as it repeated only one of the route's two moves, and a search of its own needed more.", "The barrier for exchange with a surface atom isn't given in r²SCAN+rVV10, as it probably has a higher saddle earlier on that path, which wasn't converged.", "The adsorption energy in the rearranged structure isn't given in PBEsol, as a structure that it uses has a whole endless row of the surface slid along, which only so small a cell allows."], "agreement_between_methods": ["The barrier for hopping spans 0.296 eV among these 2 methods, or 27% of their mean size.", "The adsorption energy spans 1.414 eV among these 3 methods, or 34% of their mean size.", "Of the easiest hop and exchange, exchange is lower in PBEsol and RPBE.", "They agree on the sign of each energy that more than one of them gives."], "rates_per_second": {"about": "At 25, 100, 250 and 400 °C, for crossing one copy of that saddle from the site that its barrier counts from, by transition-state theory with no tunnelling or recrossing. Every method takes PBEsol's prefactors, which treat the adatom alone, on a held slab, as a quantum harmonic oscillator. The prefactors haven't been checked against measurements, and an error of 0.1 eV in a barrier changes a rate 49-fold at 25 °C and 5.6-fold at 400 °C.", "hopping, in the easiest direction": {"prefactor": "6.0e12, 6.0e12, 5.9e12, 5.9e12 (from vibrations of 4.9, 5.1 and 6.9 THz at the site, and 4.5 and 6.5 THz across the saddle)", "PBEsol": "9.4e-9, 1.4e-4, 8.2e0, 3.6e3", "RPBE": "9.5e-4, 1.4e0, 5.8e3, 5.9e5", "fastest_over_slowest": "1.0e5, 9.9e3, 7.1e2, 1.6e2"}, "exchange with a surface atom": {"prefactor": "6.0e12, 6.0e12, 5.9e12, 5.9e12 (assumed to be that for hopping in the easiest direction, so these rates may be tenfold off or more)", "PBEsol": "1.8e4, 9.0e5, 8.1e7, 9.7e8", "RPBE": "1.2e6, 2.6e7, 8.8e8, 6.3e9", "fastest_over_slowest": "67, 29, 11, 6.4"}}, "routes_in_PBEsol": {"barrier for hopping, in the easiest direction": "Routes of this height span the whole plane. On the corrected potential one of them has 2 moves, of 2.8 and 2.2 Å, and advances by (-5.0, 0.0) Å.", "barrier for exchange with a surface atom": "On the corrected potential the Cu atom that is pushed out ends 2.5 Å from where the adatom was."}, "sites_and_saddles_in_PBEsol": {"lowest site": {"place": "0.2 Å from a fourfold hollow", "nearest_neighbours_A": "1 Ti at 1.91", "height_over_the_clean_slab's_outermost_atom_A": 1.15, "most_displaced_atom_of_the_slab": "Ti, by 0.20 Å", "adatom's_Bader_charge_e": -0.27, "adatom's_Hirshfeld_moment_muB_along_the_top_layer's": 0.08, "change_in_the_work_function_eV": 0.05, "atoms_around_the_adatom_A": "Co 0.00 0.00 0.00; Ti 1.17 1.17 -0.96; Cu 1.16 -1.44 -1.43; Cu -1.44 1.16 -1.43; Cu -1.45 -1.45 -1.34; Cu -0.12 -0.12 -3.15; Cu -0.12 2.37 -3.16; Cu 2.37 -0.12 -3.16; Cu 3.68 1.11 -1.48; Cu 1.11 3.68 -1.48; Cu -2.65 -0.13 -3.17; Cu -0.13 -2.65 -3.17; Cu -1.40 3.66 -1.38; Cu 3.66 -1.40 -1.38"}, "saddle of the hop": {"energy_over_the_lowest_site_eV": 1.231, "place": "0.4 Å from a bridge", "nearest_neighbours_A": "1 Cu at 2.23, 1 Cu at 2.30, 2 Ti at 2.69", "height_over_the_clean_slab's_outermost_atom_A": 1.37, "most_displaced_atom_of_the_slab": "Ti, by 0.35 Å", "adatom's_Bader_charge_e": -0.29, "adatom's_Hirshfeld_moment_muB_along_the_top_layer's": -1.63, "change_in_the_work_function_eV": -0.06, "adatom's_rough_share_of_the_motion_along_the_path": 0.82, "atoms_around_the_adatom_A": "Co 0.00 0.00 0.00; Cu 0.00 1.16 -1.90; Cu -0.02 -1.62 -1.62; Ti -2.29 0.74 -1.18; Ti 2.30 0.74 -1.19; Cu 2.49 -1.71 -1.64; Cu -2.53 -1.71 -1.65; Cu 1.27 -0.34 -3.40; Cu -1.29 -0.34 -3.41; Cu -0.02 3.55 -1.60"}, "saddle of the exchange": {"energy_over_the_lowest_site_eV": 0.505, "nearest_neighbours_A": "1 Cu at 2.32, 1 Cu at 2.38, 2 Cu at 2.46, 1 Cu at 2.48, 2 Cu at 2.60, 1 Cu at 2.64, 1 Cu at 2.69, 1 Ti at 2.93", "height_over_the_clean_slab's_outermost_atom_A": -0.27, "most_displaced_atom_of_the_slab": "Cu, by 2.20 Å, with its neighbours 1 Co at 2.32, 1 Cu at 2.39, 1 Cu at 2.41, 1 Ti at 2.56 Å", "adatom's_Bader_charge_e": 0.0, "adatom's_Hirshfeld_moment_muB_along_the_top_layer's": 1.45, "change_in_the_work_function_eV": 0.06, "adatom's_rough_share_of_the_motion_along_the_path": 0.19, "atoms_around_the_adatom_A": "Co 0.00 0.00 0.00; Cu -1.26 1.05 1.64; Cu 1.00 1.18 -1.81; Cu 2.44 -0.25 -0.01; Cu 1.03 -1.37 -1.77; Cu -0.36 -2.46 -0.03; Cu -2.59 -0.17 0.04; Cu -1.53 1.19 -1.74; Cu -0.44 2.60 0.02; Cu -1.51 -1.32 -1.79; Ti 1.97 2.15 0.32; Ti 2.11 -2.75 0.27; Cu -0.27 -0.10 -3.57; Ti -3.01 2.35 0.30; Ti -2.89 -2.69 0.28; Cu 3.49 1.13 -1.75; Cu 0.95 3.66 -1.72"}, "end of the exchange": {"nearest_neighbours_A": "1 Cu at 2.32, 1 Cu at 2.44, 2 Cu at 2.45, 2 Cu at 2.49, 1 Cu at 2.57, 2 Cu at 2.58", "height_over_the_clean_slab's_outermost_atom_A": -0.31, "most_displaced_atom_of_the_slab": "Cu, by 2.18 Å, with its neighbours 1 Co at 2.32, 2 Cu at 2.41, 1 Ti at 2.54 Å", "place": "in the place of the atom that it pushed out", "adatom's_Bader_charge_e": 0.06, "adatom's_Hirshfeld_moment_muB_along_the_top_layer's": 1.57, "change_in_the_work_function_eV": 0.0, "atoms_around_the_adatom_A": "Co 0.00 0.00 0.00; Cu -1.14 1.14 1.68; Cu 1.20 -1.20 -1.75; Cu 2.45 0.09 -0.02; Cu -0.09 -2.45 -0.02; Cu 1.18 1.35 -1.72; Cu -1.35 -1.18 -1.72; Cu -1.35 1.35 -1.72; Cu -0.10 2.57 0.04; Cu -2.57 0.10 0.04; Ti 2.40 -2.40 0.31; Cu -0.08 0.08 -3.52; Ti 2.39 2.59 0.32; Ti -2.59 -2.39 0.32; Ti -2.66 2.66 0.33"}, "rearranged structure": {"energy_over_the_lowest_site_eV": -0.131, "nearest_neighbours_A": "1 Ti at 1.91", "height_over_the_clean_slab's_outermost_atom_A": 1.2, "most_displaced_atom_of_the_slab": "Cu, by 2.56 Å, with its neighbours 1 Co at 2.35, 1 Cu at 2.43, 1 Cu at 2.45, 1 Ti at 2.48, 1 Cu at 2.48, 1 Cu at 2.49, 1 Cu at 2.52, 1 Cu at 2.54, 1 Ti at 2.63 Å", "adatom's_Bader_charge_e": -0.27, "adatom's_Hirshfeld_moment_muB_along_the_top_layer's": 0.04, "change_in_the_work_function_eV": -0.01, "atoms_around_the_adatom_A": "Co 0.00 0.00 0.00; Ti 1.19 1.06 -1.06; Cu -1.41 1.17 -1.47; Cu 1.15 -1.57 -1.38; Cu -1.44 -1.31 -1.43; Cu -0.09 -0.14 -3.20; Cu -0.08 2.36 -3.20; Cu 2.37 -0.13 -3.21; Cu -1.37 3.60 -1.48; Cu 3.66 -1.28 -1.46; Cu 1.15 3.72 -1.48; Cu 3.71 1.15 -1.52; Cu -0.14 -2.66 -3.21; Cu -2.66 -0.13 -3.22"}}, "in_the_other_searches": {"RPBE": {"lowest site": {"place": "0.2 Å from a fourfold hollow", "nearest_neighbours_A": "1 Ti at 1.96", "size_of_the_adatom's_moment_muB": 0.27}, "saddle of the easiest hop": {"place": "0.4 Å from a bridge", "nearest_neighbours_A": "1 Cu at 2.29, 1 Cu at 2.42, 2 Ti at 2.80", "size_of_the_adatom's_moment_muB": 1.81}}}, "clean_surface": {"work_function_eV": {"PBEsol": 4.12, "r²SCAN+rVV10": 4.0, "RPBE": 3.79}, "top_layer's_d_band_centre_from_the_Fermi_level_eV": {"PBEsol": {"Cu": -2.67, "Ti": 0.42}}, "largest_Hirshfeld_moment_of_an_atom_muB": {"PBEsol": 0.88, "r²SCAN+rVV10": 1.4, "RPBE": 1.29}}, "free_atom": {"moment_muB": {"PBEsol": 3.0, "r²SCAN+rVV10": 3.0, "RPBE": 3.0}}, "notes_on_the_results": {"doubts": ["PBEsol converged on a lower saddle than the one given, which the search's last paths don't include, so it may have missed a lower route.", "The search met a structure in which the atom has gone beneath the surface, or displaced or reacted with its atoms, and which is 0.13 eV lower in PBEsol and 0.13 eV lower in RPBE. So any barriers are those of a metastable adatom, and the barrier to that structure, which wasn't calculated, may be lower.", "For the end of the exchange, the program warned in PBEsol that it couldn't confirm the electronic state as the lowest.", "The methods give the adatom unlike spins at its lowest site, with 0.1 μB in PBEsol, 1.8 μB in r²SCAN+rVV10 and 0.3 μB in RPBE."]}, "run_times": ["r²SCAN+rVV10 relaxation of a bulk metal in the DFT code (1 atoms): 8 s on 8 vCPUs (AMD EPYC).", "r²SCAN+rVV10 relaxation of a clean slab (80 atoms): 1,816 s on 16 vCPUs (AMD EPYC).", "PBEsol relaxation of a bulk metal in the DFT code (1 atoms): 7 s on 8 vCPUs (AMD EPYC).", "PBEsol relaxation of a clean slab, 2 runs (80 atoms): 55 to 816 s each on 16 vCPUs (AMD EPYC).", "search for sites and paths on the learned potential PET-OMat-S v1.0.0 (81 atoms): 377 s on 8 vCPUs (AMD EPYC).", "PBEsol single points that steer the search in the DFT code, 13 runs (81 atoms): 244 to 1,269 s each on 16 vCPUs (AMD EPYC, Intel Xeon).", "search for sites and paths on the learned potential PET-MAD-S v1.6.0, corrected to the DFT points so far, 15 runs (81 atoms): 483 to 1,287 s each on 8 vCPUs (AMD EPYC, Intel Xeon).", "PBEsol points that settle a minimum, and its search for lower states, in the DFT code, 3 runs (81 atoms): 732 to 1,604 s each on 16 vCPUs (AMD EPYC, Intel Xeon).", "PBEsol points that settle a saddle, and its search for lower states, in the DFT code, 2 runs (81 atoms): 1,731 to 2,513 s each on 16 vCPUs (AMD EPYC, Intel Xeon).", "PBEsol single point of a clean slab, with the search for lower states, in the DFT code (80 atoms): 856 s on 16 vCPUs (AMD EPYC).", "PBEsol states of a free atom in the DFT code (1 atoms): 26 s on 8 vCPUs (AMD EPYC).", "PBEsol single points for the adatom's vibrations in the DFT code, 2 runs (81 atoms): 475 to 944 s each on 16 vCPUs (Intel Xeon).", "r²SCAN+rVV10 single point of a clean slab, with the search for lower states, in the DFT code (80 atoms): 2,450 s on 16 vCPUs (Intel Xeon).", "r²SCAN+rVV10 states of a free atom in the DFT code (1 atoms): 152 s on 8 vCPUs (AMD EPYC).", "r²SCAN+rVV10 points that settle a minimum, and its search for lower states, in the DFT code (81 atoms): 10,896 s on 16 vCPUs (AMD EPYC).", "r²SCAN+rVV10 points that settle a saddle, and its search for lower states, in the DFT code, 2 runs (81 atoms): 6,023 to 7,344 s each on 16 vCPUs (AMD EPYC).", "RPBE relaxation of a bulk metal in the DFT code (1 atoms): 6 s on 8 vCPUs (AMD EPYC).", "RPBE relaxation of a clean slab, 2 runs (80 atoms): 72 to 869 s each on 16 vCPUs (AMD EPYC).", "RPBE single point of a clean slab, with the search for lower states, in the DFT code (80 atoms): 989 s on 16 vCPUs (AMD EPYC).", "RPBE states of a free atom in the DFT code (1 atoms): 30 s on 8 vCPUs (AMD EPYC).", "RPBE points that settle a minimum, and its search for lower states, in the DFT code, 3 runs (81 atoms): 960 to 1,491 s each on 16 vCPUs (AMD EPYC, Intel Xeon).", "RPBE points that settle a saddle, and its search for lower states, in the DFT code, 3 runs (81 atoms): 1,695 to 12,508 s each on 16 vCPUs (AMD EPYC, Intel Xeon).", "RPBE single points that steer the search in the DFT code, 8 runs (81 atoms): 290 to 1,768 s each on 16 vCPUs (AMD EPYC, Intel Xeon).", "RPBE points that settle a saddle, and its search for lower states, in the DFT code (81 atoms): 147 s on one H100.", "RPBE single points that steer the search in the DFT code (81 atoms): 26 s on one H100.", "PBEsol points that settle a saddle, and its search for lower states, in the DFT code, 4 runs (81 atoms): 65 to 97 s each on one H100."]}